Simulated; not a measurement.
{"formula": "NiHf3S6", "space_group": "R-3", "property": "band gap", "method": {"name": "HSE06, without phonons or spin–orbit coupling", "program": "dft", "known_error": "In our tests HSE06 left no gap in two magnets that are measured to have one of about 1 eV or more."}, "notes": ["The calculation keeps the crystal's symmetry, so it could miss a gap that needs orbitals or charges to order, or atoms to pair.", "The remaining notes are on the crystal's structure and ground state.", "Without a U, r²SCAN can turn an insulating sulfide or selenide with moments into a metal, as r²SCAN did GaV₄S₈ in our tests, though most such metals had no gap in HSE06 either.", "r²SCAN can give a metal moments that are too large, or that the real one lacks, and can choose the wrong order."], "values": {"band_gap_eV": 0.0, "sizes_of_the_largest_moments_within_atomic_spheres_μB": {"Ni": 0.95}}, "structure": {"cell": {"a": 6.192, "c": 17.407}, "sites": [["Ni", "3a", 0, 0, 0], ["Hf", "3b", 0, 0, 0.5], ["Hf", "6c", 0, 0, 0.1728], ["S", "18f", 0.0046, 0.3268, 0.0809]], "relaxed_in": "r²SCAN", "starting_structure": "a calculated one from the Alexandria database"}, "ground_state": {"method": "r²SCAN", "program": "dft", "energy_above_hull_meV_per_atom": 77, "band_gap_eV": 0.0, "band_gap_with_spin_orbit_eV": 0.0, "magnetic_order": "antiferromagnetic"}, "run_times": {"this_property": ["HSE06 single point with band energies, 2 runs (20 atoms, 48 k-points, bands at 12 k-points, spin-polarised): 3.0 to 3.4 min each on 32 vCPUs (AMD EPYC).", "PBEsol+U single point, 2 runs (20 atoms, 8 k-points, spin-polarised): 17 to 24 s each on 4 vCPUs (AMD EPYC).", "PBEsol+U search for the lowest filling of the orbitals (20 atoms, 8 k-points, spin-polarised, light settings): 6.7 min on 4 vCPUs (AMD EPYC).", "Together these used 3.9 vCPU-hours."]}}